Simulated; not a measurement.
{"formula": "Li3TeS3Br", "space_group": "R3m", "property": "refractive index and optical absorption", "method": {"name": "r²SCAN by independent particles, moved to HSE06's gap, without excitons, local fields, phonons or spin–orbit coupling", "program": "dft", "known_error": "In our tests on 54 crystals with direct gaps over 1.2 eV, it missed the refractive index measured below the gap by 3% on average, while Abbe numbers were about a quarter too high, and absorption near the edge was often only half the measured."}, "notes": ["Local fields, which are strong in a molecule or a molecular ion, would lower the index most along its bonds, and can halve the birefringence. If p, d or f levels of Te form a band edge, spin–orbit coupling mixes them, which can brighten a weak or forbidden transition, though not one that parity forbids, and can shrink the spread between polarisations.", "The onsets share the error of HSE06's gap. In our tests on 150 semiconductors to which it gave 1 to 4 eV, HSE06 missed the measured gap by 0.3 eV on average, and was up to about 1 eV too narrow in ionic ones.", "Coordinates of k are in the reciprocal axes of the conventional cell.", "The remaining notes are on the crystal's structure and ground state.", "The gap in r²SCAN is typically 20 to 30% too narrow, by our tests."], "values": {"refractive_index_at_long_wavelengths": 2.09, "electronic_permittivity": 4.38, "refractive_index_at_589_nm": 2.2, "refractive_index_at_589_nm_by_polarisation": {"across c": 2.27, "along c": 2.07}, "birefringence_at_long_wavelengths": 0.172, "birefringence_at_589_nm": 0.2, "abbe_number": 13, "onset_of_direct_absorption_at_1_per_μm_eV": 3.15, "onset_above_band_gap_eV": 0.05, "onset_of_direct_absorption_at_10_per_μm_eV": 3.81, "direct_absorption_at_589_nm_per_μm": 0, "efficiency_of_an_ideal_solar_cell_0.5_μm_thick_by_direct_absorption_percent": 2.9}, "structure": {"cell": {"a": 7.748, "c": 11.001}, "sites": [["Li", "9b", 0.1525, 0.8475, 0], ["Te", "3a", 0, 0, 0.6737], ["S", "9b", 0.1575, 0.8425, 0.772], ["Br", "3a", 0, 0, 0.3374]], "relaxed_in": "r²SCAN", "starting_structure": "a calculated one, made by putting other elements into a structure from the Materials Project or the Crystallography Open Database and relaxing it with the learned potential PET-OMat"}, "ground_state": {"method": "r²SCAN", "program": "dft", "energy_above_hull_meV_per_atom": 31, "magnetic_order": "none"}, "notes_on_the_results": {"notes": ["Every transition is moved up by 0.60 eV, which makes the least direct gap 3.11 eV, as in HSE06. That is also its band gap, to within 0.02 eV.", "The transition across r²SCAN's least direct gap, at a point near k = (0, 0, 0.75), is weak: its Kane energy 2|p|²/m is 0.85 eV, as a mean over polarisations (0.00 across c and 2.5 along c). The first transition at that point whose mean Kane energy is 1 eV or more lies 0.91 eV higher.", "Some polarisation reaches 1 per μm at 3.11 eV, and at 3.65 eV all of them do, a spread of 0.54 eV. By axis, it is first reached at 3.65 eV across c and 3.11 eV along c.", "Up to 10 eV, the mean ε₂, smoothed by 0.1 eV, has peaks of 6.1 at 4.6 eV, 8.5 at 8.4 eV and 5.3 at 9.6 eV.", "Sunlight (AM1.5G) offers 1.3 mA/cm² above the band gap of 3.10 eV, of which a film 500 nm thick on a mirror, with no reflection at its front, absorbs 1.1. With only the radiative loss of a perfect absorber with that gap, a film's efficiency would be 2.9%."]}, "run_times": {"this_property": ["HSE06 single point with band energies (8 atoms, 50 k-points, bands at 4 k-points): 18 s on 16 vCPUs (Intel Xeon).", "r²SCAN single point with independent-particle optics (8 atoms, 108 k-points, 61 bands, k·p interpolation between the k-points): 28 s on 4 vCPUs (Intel Xeon).", "r²SCAN single point with independent-particle optics (8 atoms, 108 k-points, 1 k-point for the optics, 17 empty bands): 12 s on 4 vCPUs (Intel Xeon).", "Together these used 7.5 vCPU-minutes."]}}